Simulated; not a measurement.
{"property": "adsorption energy", "adsorbate": "Hdmap", "adsorbate_name": "1-dimethylamino-2-propanol", "adsorbate_formula": "C5H13NO", "surface": "α-cristobalite SiO₂(101) with 4.9 single silanols per nm²", "series": ["Adsorption of Hdmap on the metals, nitrides and oxides that meet in selective deposition, changing the surface"], "definition": "The energy of the slab with one adsorbate, less those of the relaxed clean slab and the free adsorbate, so that a negative one means binding. It has no zero-point, thermal or spin–orbit term.", "method": "Plane-wave PAW DFT, with a dipole correction and Gaussian smearing of 0.01 eV, extrapolated to none. r²SCAN+rVV10 relaxed the slabs at a cutoff of 570 eV with the Γ point. rev-vdW-DF2, RPBE-D3, HSE06-D3 and ωB97M-V are self-consistent single points on those structures, at 510 eV (570 for ωB97M-V). D3 is the dftd3 library's, with zero damping for RPBE and Becke–Johnson damping for HSE06. The free adsorbate is in a box, at Γ, relaxed from a conformer that the learned potential OrbMol chose. The DFT code's cutoffs are the middle of a smooth edge, and its single points have its search for lower electronic states. The slab's runs have no spin, and that with the adsorbate was tested for a magnetic state.", "slab": "The slab was cut from the bulk crystal, with two sheets of tetrahedra. Its lowest layers are held at the bulk's places, and their cut bonds are capped with H. Its top was annealed with the learned potential PET-MAD-S 1.6, and r²SCAN+rVV10 then chose among several forms. Its cell has 64 O, 32 Si and 16 H, and one adsorbate on one side, which is 0.61 per nm².", "search": "The learned potential PET-MAD with D3 and another learned potential proposed poses from 240 starts and 48 further moves. DFT took a few steps in 10 trials, and went on to relax 4. The search was for the whole molecule, and didn't look for its reactions, whose products may lie much lower. Starts were put in contact, so a barrier may lie between the gas and a structure here.", "known_errors": "Against 14 measured energies of small molecules on hydroxylated silica, r²SCAN+rVV10 failed our check. It missed them by 0.51 eV on average (95% of their mean), mostly binding too strongly, and changes between like cases by 0.30 eV (326%). The other methods' errors in the energies were 83% in rev-vdW-DF2, 78% in RPBE-D3, 101% in HSE06-D3 and 93% in ωB97M-V. All but one of those cases set a powder against the best site of a small patch of glass, which has deep hollows and strained Si. They leave out additions across a Si–O bond, by a rule made after the first results. On quartz, the one crystal, r²SCAN+rVV10's error was 5%. In 76 adsorptions of molecules on silicon and, less often, its oxide and nitride, mostly weak ones, the mean differences from our values corrected to CCSD(T) were 8% (0.05 eV) for r²SCAN+rVV10, 10% for rev-vdW-DF2, 12% for ωB97M-V, 15% for RPBE-D3 and 17% for HSE06-D3. In 70 random cases, two searches that were at least as thorough as this one differed by over 0.05 eV in five (by up to 1.2 eV, or about 50%), and in a sixth only one of them found a minimum with the molecule whole. So a lower structure is missed in a few per cent or more. In 25 cases, 1.3 to 2 times the area moved the energy by 0.02 eV on average (1%), and 0.19 at most. In 27 cases on nine crystalline faces, a slab half as thick again moved it by 0.01 eV on average (1%) and 0.08 at most, but on rutile TiO₂(110) the thickness moved it by up to 0.3 eV (12%).", "adsorption_energy_eV": {"r²SCAN+rVV10": -1.23, "rev-vdW-DF2": -1.15, "RPBE-D3": -1.09, "HSE06-D3": -1.22, "ωB97M-V": -1.16}, "agreement": "The 5 functionals agree on the sign. They span 0.14 eV, or 11% of r²SCAN+rVV10's value.", "log10_of_the_desorption_rate_per_s": {"about": "Only an estimate, which takes the binding energy for the barrier. Its prefactor of 1e16 per second is assumed, and could be off by two or three powers of ten. Each 0.1 eV of error in the energy is about another, and r²SCAN+rVV10 mostly binds too strongly, so the true rate is probably higher, and may lie outside the range. A reaction may come first.", "150 °C": {"r²SCAN+rVV10": 1, "range_over_the_functionals": [1, 3]}, "300 °C": {"r²SCAN+rVV10": 5, "range_over_the_functionals": [5, 6]}}, "in_r²SCAN+rVV10": {"geometry": {"about": "A bond here is a distance within 0.4 Å of the sum of two covalent radii, or 0.3 Å with H.", "binding": "No atom of it is within bonding distance of the surface. It donates 1 hydrogen bond and accepts 2 hydrogen bonds.", "hydrogen_bonds_ang": [{"surface O–H···N": 1.56}, {"surface O–H···O": 1.7}, {"adsorbate O–H···O": 2.14}], "height_of_its_lowest_O_over_the_outermost_O_ang": 1.05, "its_most_changed_bonds_free_and_adsorbed_ang": {"C–O": [[1.42, 1.438]], "C–N": [[1.455, 1.469], [1.459, 1.472], [1.453, 1.464]]}, "largest_move_in_the_slab_but_for_H_ang": {"O": 0.36}, "shortest_distance_to_its_periodic_images_ang": 7.64}, "parts_of_the_energy_eV": {"straining_the_slab": 0.39, "straining_the_adsorbate": 0.14, "joining_the_two_in_those_shapes": -1.76}, "rVV10's_term_within_the_whole_eV": -0.35, "bader_charges_e": {"net_on_the_adsorbate's_atoms": 0.13, "at_its_closest_bonds_before_and_after": {"adsorbate N (which had bonds to 3 C)": [-1.05, -1.06], "surface H (which had bonds to 1 O)": [0.62, 0.62], "adsorbate O (which had bonds to 1 C and 1 H)": [-1.14, -1.16], "adsorbate H (which had bonds to 1 O)": [0.57, 0.61]}}, "dipole_of_the_free_adsorbate_debye": 2.48, "shift_of_the_vacuum_level_on_adsorption_eV": -0.68, "other_relaxed_structures": [{"binding": "No atom of it is within bonding distance of the surface. It accepts 2 hydrogen bonds.", "energy_from_the_same_zero_eV": -1.05}], "structure": {"about": "In Å, from the slab's nearest atom, with z along the outward normal.", "cell_ang": [[12.857, 0.0, 0.0], [-2.052, 12.692, 0.0], [0.0, 0.0, 29.0]], "adsorbate": ["C 2.13 -3.31 1.93", "C 1.40 -2.26 1.12", "O 2.40 -1.37 0.60", "C 0.40 -1.50 1.99", "N -0.61 -0.75 1.23", "C -1.23 0.28 2.05", "C -1.64 -1.66 0.70", "H 2.89 -3.80 1.31", "H 2.62 -2.86 2.79", "H 1.44 -4.07 2.28", "H 0.87 -2.74 0.29", "H 1.99 -0.65 0.09", "H -0.10 -2.20 2.68", "H 0.97 -0.79 2.60", "H -1.96 0.82 1.46", "H -1.74 -0.15 2.93", "H -0.47 0.98 2.40", "H -2.37 -1.09 0.13", "H -2.15 -2.19 1.51", "H -1.19 -2.39 0.03"], "nearest_atoms_of_the_slab": ["H 0.00 0.00 0.00", "H 3.55 -2.21 -0.32", "O 0.43 0.50 -0.81", "O -3.74 -0.63 -1.83", "O 3.87 0.90 -0.42", "O -0.04 -3.88 -1.83", "O 4.23 -2.76 -0.78", "H 4.55 0.35 -0.03", "O 1.11 -1.54 -2.37", "Si 0.27 -0.15 -2.28", "O -5.13 -2.26 -0.39", "O -1.25 -0.56 -2.66", "Si 1.00 -3.09 -2.80", "O -2.62 -3.99 -2.28", "Si -1.32 -4.87 -1.92", "Si -2.70 0.11 -2.82", "O -1.62 -5.58 -0.48", "Si -5.01 -1.63 -1.88", "O 2.46 -3.72 -2.60", "H -2.22 3.73 -0.55", "H 0.43 3.07 -0.35", "Si 4.14 1.54 -1.89", "O -2.55 1.67 -2.43", "Si 4.00 -3.32 -2.27", "O -3.15 3.72 -0.85"]}}, "orbital_levels_from_the_vacuum_eV": {"about": "A thin slab's edges differ from a thick crystal's, and may be those of either face. An empty level within 1.2 eV of the vacuum is left out.", "r²SCAN+rVV10": {"clean_slab_over_the_whole_zone": {"highest_filled": -8.31, "lowest_empty": -1.59}, "free_adsorbate": {"highest_filled": -5.57}, "with_the_adsorbate_on_the_mesh": {"highest_filled": -6.31, "shares_of_those_on_the_adsorbate": [0.78]}}, "HSE06": {"clean_slab_over_the_whole_zone": {"highest_filled": -9.17, "lowest_empty": -1.4}, "free_adsorbate": {"highest_filled": -6.3}, "with_the_adsorbate_on_the_mesh": {"highest_filled": -7.02, "shares_of_those_on_the_adsorbate": [0.79]}}}, "runs_below": "They are those on the slab with its adsorbate, and any that ran out of memory. The references' had like inputs, and are left out with their warnings. The first steps were stopped after six on purpose, which the DFT code can call a failure.", "run_times": ["relaxations with a learned potential, and not DFT (132 atoms): 31 s on one shared H100.", "search for poses with the learned potential PET-MAD-S 1.6.0 and D3 (132 atoms): 1,344 s on 16 vCPUs (Intel Xeon).", "r²SCAN+rVV10 first steps from several poses in the DFT code, 3 runs (132 atoms): 359 to 528 s each on 8 vCPUs (AMD EPYC).", "r²SCAN+rVV10 relaxation, 4 runs (132 atoms): 58 to 330 s each on 8 vCPUs (AMD EPYC, Intel Xeon).", "r²SCAN+rVV10 single point, 3 runs (132 atoms): 84 to 163 s each on 8 vCPUs (AMD EPYC).", "rev-vdW-DF2 and RPBE single points (132 atoms): 65 s on 8 vCPUs (AMD EPYC).", "HSE06 single point (132 atoms): 16 s on one H200.", "ωB97M-V single point (132 atoms): 18 s on one H200."]}